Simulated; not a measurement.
{"formula": "CaRh2Si2", "space_group": "I4/mmm", "property": "orbital make-up of the electronic states", "method": {"name": "r²SCAN, with Löwdin's projections of the states", "program": "our DFT code", "known_error": "In our tests on 61 crystals, our DFT code and VASP agreed within 0.05 eV on a centre and 1 point on a share nine times in ten, but another choice of orbitals often changes a share by 10 to 60% of itself, and typically moves a centre by 0.1 eV, or by 0.3 for an early metal's d and 0.7 for a metal's p."}, "notes": ["Our DFT code projects the states on free atoms' orbitals, made orthogonal by Löwdin's method, and our own script averages over energy, so counts and shares are approximate.", "A shell's centre is the mean energy of the middle 80% of its filled states, over all its element's atoms, and its marks are the means around their 10% and 90% points. Its count includes its share of the bonds, so a formally empty shell has one too.", "Energies are from the Fermi level, and states are counted down to −12 eV, or −17 for Si 3p. A shell may have gaps between its marks, so its centre is a mean and needn't be a level. Weight in a distant band can pull a mark far out, and the centre too.", "Densities of states are of both spins, and are converged to about 5%, except beside narrow peaks and in dips. Those at the Fermi level are averaged over about 0.1 eV, so beside a steep edge they take in its tail.", "The rest of the states lies in shells that aren't named, such as most elements' outer s, or in no orbital, as between the atoms. Most metals' empty p shells aren't projected on, so their neighbours' counts and shares take in part of that weight.", "The empty d shell of Ca is projected on for the shares, and not for the counts.", "The d shell of Ca is wide enough to take in part of the neighbours' states, so its weight at the Fermi level can be too high."], "structure": {"cell": {"a": 4.074, "c": 10.001}, "sites": [["Ca", "2a", 0, 0, 0], ["Rh", "4d", 0, 0.5, 0.25], ["Si", "4e", 0, 0, 0.3727]], "relaxed_in": "r²SCAN", "starting_structure": "a calculated one from the Materials Project"}, "values": {"filled_shells": {"Rh 4d": {"electrons_per_atom": 8.5, "centre_eV": -3.36, "lower_mark_eV": -5.6, "upper_mark_eV": -1.7}, "Si 3p": {"electrons_per_atom": 3.0, "centre_eV": -3.82, "lower_mark_eV": -6.3, "upper_mark_eV": -1.0}}, "states_at_the_fermi_level_per_eV_per_atom": 0.28, "mean_states_per_eV_per_atom_in_ranges_from_the_fermi_level": {"−1.5 to 0 eV": 0.34, "−0.3 to 0 eV": 0.27, "0 to 0.3 eV": 0.32, "0 to 1.5 eV": 0.48}, "shares_at_the_fermi_level_percent": {"Rh 4d": 36, "Si 3p": 31, "Ca 3d": 16, "the rest": 17}, "states_at_the_fermi_level_per_eV_per_atom_of_its_element": {"Ca 3d": 0.23, "Rh 4d": 0.25, "Si 3p": 0.22}}, "ground_state": {"method": "r²SCAN", "program": "our DFT code", "energy_above_hull_meV_per_atom": 0, "magnetic_order": "none"}, "notes_on_the_results": {"notes": ["Within 1.5 eV of the Fermi level the density of states, per eV and atom and averaged over about 0.1 eV, is highest (0.63) at +1.20 eV. Within 1.5 eV of the Fermi level it is lowest (0.21) at −1.25 eV."]}, "run_times": {"this_property": ["Our DFT code, r²SCAN single point with density of states, 2 runs (5 atoms, 10×10×10 k-mesh, 17×17×17 k-mesh for the density of states): 30 s each on 4 vCPUs (Intel Xeon).", "Of these, the runs added for the analysis of the shells used 2.0 vCPU-minutes.", "Of these, the runs added for the analysis of the Fermi level used 2.0 vCPU-minutes."]}}